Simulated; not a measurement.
{"formula": "In2Ge2O7", "space_group": "C2/m", "property": "point defect", "of": {"defect": "O vacancy", "site": ["O", "2c", 0, 0, 0.5]}, "method": {"name": "r²SCAN supercell at one k-point, searched from several starting structures in PBEsol, corrected for its size, and set against HSE06's band edges", "program": "VASP 6.6.1, with our DFT code for the band edges and the permittivity, and pydefect 0.10.1 for the correction", "known_error": "Seven anion vacancies' levels were 0.6 eV from measured ones on average; formation energies were 0.5 eV off for Schottky and Frenkel pairs, nearly all in halides, and a like calculation of neutral oxygen vacancies was 0.8 eV off."}, "notes": ["The remaining notes are on the crystal's structure and ground state.", "The gap in r²SCAN is typically 20 to 30% too narrow, by our tests."], "caution": "Some of these results are doubtful; see the notes after them.", "values": {"stable_charges": null, "transition_levels": null, "formation_energy_with_fermi_level_at_valence_band_top_eV": null, "formation_energy_with_fermi_level_in_mid_gap_eV": null}, "structure": {"cell": {"a": 6.701, "b": 8.823, "c": 4.944, "beta": 102.48}, "sites": [["In", "4g", 0, 0.3072, 0], ["Ge", "4i", 0.2338, 0, 0.407], ["O", "2c", 0, 0, 0.5], ["O", "4i", 0.4087, 0, 0.7269], ["O", "8j", 0.2399, 0.1654, 0.2116]], "relaxed_in": "r²SCAN", "starting_structure": "a measured one from the Crystallography Open Database"}, "ground_state": {"method": "r²SCAN", "program": "our DFT code", "energy_above_hull_meV_per_atom": 0, "magnetic_order": "none"}, "notes_on_the_results": {"notes": ["Charges from +2 to 0 were calculated, in a supercell of 66 atoms whose images lie 9.9 Å apart. There, at one mean-value k-point, away from Γ, VASP relaxed nine defect structures with PBEsol, and then, with r²SCAN, the best at each charge that the defect held. A relaxation stops, often at its first step in the second functional, once it is predicted to gain under 4 meV more in the first or 8 meV in the second, and that gain is counted. One that runs out of steps may have up to 50 meV left. The size correction (after Kumagai and Oba) uses a static permittivity taken as 11 to 129 by axis. In our DFT code's perturbation theory with r²SCAN a polar vibration is too near zero in frequency to fix the permittivity, and that vibration is taken as real and very soft. Of two sites it is on the one that is lowest at a charge of +2, by 1.53 eV in PBEsol. Its other charges were started only there, and on another site its levels may differ.", "The band edges are HSE06's, by our DFT code, 3.9 eV apart. Aligned by the mean electrostatic potential, HSE06's valence-band top lies 0.81 eV below r²SCAN's, and its conduction-band bottom 0.28 eV above r²SCAN's, whose gap is 2.77 eV with the supercell's settings. Unless it is said below, a deep level stays put while those edges move, so its depth changes by that edge's shift.", "The defect's levels aren't settled, since at a charge of +1 the whole cell rearranged. Started from the same rearrangement, the perfect supercell falls by 0.20 eV in PBEsol, so at the search's rough settings the crystal itself isn't stable.", "The study goes on without counting those runs of the defect, so none of the numbers below is settled. Started from the distortion around one of the defect's states, the perfect supercell falls by 0.18 eV in PBEsol, and each state's energy may hold a gain of that kind. As the Fermi level rises through the gap, the defect's charge goes from +2 to 0. (+2/0) lies 3.13 eV above the valence-band top and 0.73 eV below the conduction-band bottom. It takes more than one electron at once (negative U), and there the charge +1 lies 0.59 eV higher with its electron self-trapped (and its self-interaction taken out).", "At a charge of +2, its 2 nearest Ge (at first 1.73 Å away) move about 0.55 Å outwards. At a charge of 0, its 2 nearest Ge (at first 1.73 Å away) move about 0.45 Å inwards.", "Formation energy, not settled: −2.12 eV with the Fermi level in mid-gap (−5.99 eV at the valence-band top and 0.28 eV at the conduction-band bottom), under the conditions of growth that favour the defect most, with a chemical potential, counted from the element at 0 K, of −2.74 eV for O, in equilibrium with elemental Ge and solid In₂O₃ from the Materials Project. Under the conditions that favour it least, it costs 1.64 eV more. Where the energy is below zero, the defect would form until it had moved the Fermi level.", "At a charge of +1 at least one starting structure didn't settle, or rearranged the whole cell, and is left out. It didn't settle on every site, so a lower one may have been missed. No run was made at a negative charge, since the search stops where PBEsol shows no level of the defect's own for more electrons, so such a state isn't ruled out.", "These further numbers aren't settled. The distortion that traps the electron costs 2.68 eV, so that its light would peak at 1.04 eV.", "Another form of this crystal is 4 meV per atom lower, so this one may be unstable to a distortion that this supercell can't hold."]}, "run_times": {"this_property": ["Our DFT code, r²SCAN single point (11 atoms, 75 k-points): 4 s on 4 vCPUs (AMD EPYC 9R45).", "Our DFT code, HSE06 single point with band energies (11 atoms, 75 k-points, bands at 2 k-points): 57 s on 16 vCPUs (AMD EPYC).", "Our DFT code, r²SCAN single point with band energies (11 atoms, 144 k-points, bands at 4 k-points): 8 s on 4 vCPUs (AMD EPYC).", "Our DFT code, r²SCAN DFPT Γ-point phonons, permittivity and Born charges with their ground state (11 atoms, 96 k-points, further k-points of its own for the field's response): 21 s on 16 vCPUs (AMD EPYC).", "pydefect, finite-size charge corrections, 10 runs: 2 to 4 s each on 4 vCPUs, summing to 23 s.", "Its runs, timed or not, include those on the perfect crystal, and any on an element, but not those behind its hull of competing phases."]}}